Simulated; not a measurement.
{"formula": "VRh2Pt3", "space_group": "Fddd", "property": "magnetic ordering temperature, exchange couplings and magnons", "method": {"name": "r²SCAN linear response, with a classical Monte Carlo", "program": "The DFT code and UppASD 6.0.2"}, "notes": ["The spins are turned slightly, with all the electrons free to relax, and the energy is mapped on E = −Σ J e·e over pairs of unit vectors, so a positive J favours parallel spins.", "The Curie–Weiss temperature is much rougher than an ordering temperature, and can have the wrong sign where couplings compete.", "A coupling's neighbours are the number of such pairs that an atom of its first site has, on average.", "An element's sites are numbered as they come in the structure.", "The values leave out spin–orbit coupling.", "The remaining notes are on the crystal's structure and ground state.", "r²SCAN can give a metal moments that are too large, or that the real one lacks, and can choose the wrong order."], "caution": "Some of these results are doubtful; see the notes after them.", "values": {"curie_temperature_K": 182, "mean_field_temperature_K": 201, "curie_weiss_temperature_K": 201, "model_keeps_the_order": true, "magnon_bandwidth_meV": 121, "mean_spins_by_hirshfeld_partitioning_μB": {"V": 1.17}, "chief_couplings": [{"pair": "V–V", "distance_Å": 4.72, "neighbours": 4, "J_meV": 0.7}, {"pair": "V–V", "distance_Å": 5.45, "neighbours": 2, "J_meV": 5.13}, {"pair": "V–V", "distance_Å": 6.11, "neighbours": 4, "J_meV": -0.79}, {"pair": "V–V", "distance_Å": 7.22, "neighbours": 4, "J_meV": 1.56}, {"pair": "V–V", "distance_Å": 7.71, "neighbours": 2, "J_meV": 1.48}, {"pair": "V–V", "distance_Å": 8.19, "neighbours": 4, "J_meV": 2.68}, {"pair": "V–V", "distance_Å": 8.19, "neighbours": 4, "J_meV": 0.18}, {"pair": "V–V", "distance_Å": 8.66, "neighbours": 4, "J_meV": 1.78}]}, "structure": {"origin_choice": 2, "cell": {"a": 5.454, "b": 7.705, "c": 16.437}, "sites": [["V", "8a", 0.125, 0.125, 0.125], ["Rh", "16g", 0.125, 0.125, 0.4587], ["Pt", "8b", 0.125, 0.125, 0.625], ["Pt", "16g", 0.125, 0.125, 0.2934]], "relaxed_in": "r²SCAN", "starting_structure": "a calculated one from the Alexandria database"}, "ground_state": {"method": "r²SCAN", "program": "dft", "energy_above_hull_meV_per_atom": 55, "magnetic_order": "ferromagnetic"}, "notes_on_the_results": {"notes": ["In this calculation it is a metal. The moments on Rh (0.28 μB) and Pt2 (0.13 μB) count as induced, and not as spins. Induced moments are by Hirshfeld's partitioning. The spins of V are given the atoms' own moments, by Hirshfeld's partitioning, since the DFT code's figure for the moment that turns with each is much smaller, or of the other sign. The magnons depend on that choice, and are rough.", "All of one atom's couplings add up to: V +51.9 meV. The model fades them out between 12 and 24 Å, and each sum is of the faded ones, though the chief couplings are given whole. Couplings that aren't listed change these sums markedly.", "In the model this order is stable against every small turn, so no spiral, canting or other order lies lower.", "Moments this small change their size as they turn, which the model leaves out, so the temperatures may be wrong by a factor of two or more.", "The magnons are from linear spin-wave theory without anisotropy, and the stiffness D of ħω = Dq² is 3680 meV Å². That is an exchange stiffness A of 4.9 pJ/m. The stiffness is for the crystal's own net moment, which is 0.24 times the sum of the model's spins. With the two so far apart, neither stiffness is given as a value. The higher magnons would be broadened by the electrons' spin flips. The model holds these small moments at a fixed size, so its magnons may be far off.", "The response is on a k-mesh of 594 points, with a smearing of 0.1 eV.", "A metal's distant couplings converge slowly. In our test on 142 metals of up to 16 atoms, by the force theorem, a k-mesh 1.5 times as fine, with the couplings faded out by 36 Å, changed the mean-field temperature by a median 1%. It changed those stiffnesses and magnon speeds that we would give as values by a median 3%, and one in ten by over 14%, and it reversed the order's stability against small turns in 9 of the metals."]}, "run_times": {"this_property": ["r²SCAN single point (12 atoms, 96 k-points, spin-polarised, light settings): 26 s on 4 vCPUs (Intel Xeon).", "r²SCAN single point with exchange couplings (12 atoms, 594 k-points, spin-polarised): 10 min on 16 vCPUs (Intel Xeon).", "UppASD, classical Heisenberg Monte Carlo temperature scan with the model's ground state and spin waves (2 spins and 672 couplings per cell, supercells of some thousands of spins): 4.8 min on 2 vCPUs (AMD EPYC).", "Together these used 3.0 vCPU-hours."]}}